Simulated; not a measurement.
{"formula": "Tl2ReOCl5", "space_group": "I4mm", "property": "electric field gradients and quadrupole couplings", "method": {"name": "r²SCAN+rVV10", "program": "dft", "known_error": "In our tests on 74 crystals, 83 quadrupole couplings of various elements lay typically 10% from the measured ones, and within 25% four times in five, though small ones can be far off."}, "notes": ["The gradients are for atoms at rest. Vzz is the tensor's principal value of largest size. A coupling is the size of eQVzz/h, for the isotope's tabulated quadrupole moment Q (Stone, IAEA, INDC(NDS)-0833, 2021). A site's number counts its element's sites in the structure's order. The gradients are calculated with harder PAW data than usual, which can change the gradients at elements other than Re by about a tenth.", "Spin–orbit coupling is left out, which can move the gradients at and beside Tl and Re. In our tests it moved some heavy elements' by next to nothing, and Bi's in Bi₂Se₃ by over half."], "caution": "The crystal's structure or ground state is in some doubt; see the notes after the results.", "values": {"sites": {"Tl": {"Vzz_1e21_V_per_m2": 5.33, "asymmetry": 0.7}, "Re": {"Vzz_1e21_V_per_m2": 19.4, "asymmetry": 0.0, "Vzz_axis": "along c (towards a neighbouring O)", "isotope": "187Re", "quadrupole_coupling_size_MHz": 912, "highest_NQR_line_MHz": 274}, "O": {"Vzz_1e21_V_per_m2": -7.06, "asymmetry": 0.0, "isotope": "17O", "quadrupole_coupling_size_MHz": 4.37, "highest_NQR_line_MHz": 1.31}, "Cl1": {"Vzz_1e21_V_per_m2": 6.45, "asymmetry": 0.0, "isotope": "35Cl", "quadrupole_coupling_size_MHz": 12.7, "highest_NQR_line_MHz": 6.37}, "Cl2": {"Vzz_1e21_V_per_m2": 14.7, "asymmetry": 0.25, "isotope": "35Cl", "quadrupole_coupling_size_MHz": 29.1, "highest_NQR_line_MHz": 14.7}}}, "structure": {"cell": {"a": 7.042, "c": 8.934}, "sites": [["Tl", "4b", 0, 0.5, 0], ["Re", "2a", 0, 0, 0.2284], ["O", "2a", 0, 0, 0.0406], ["Cl", "2a", 0, 0, 0.5014], ["Cl", "8c", 0.2383, 0.2383, 0.2527]], "relaxed_in": "r²SCAN+rVV10", "starting_structure": "a calculated one from the Alexandria database"}, "ground_state": {"method": "r²SCAN+rVV10", "program": "dft", "energy_above_hull_meV_per_atom": 68, "magnetic_order": "none"}, "notes_on_the_results": {"notes": ["By Löwdin's projections, Re's d orbitals hold 5.21 electrons, and dxy + dx²−y² − (dxz + dyz)/2 − dz² is +1.13, with z along the axis of Vzz. These counts move charge from anions to cations, so they compare only between sites with like neighbours, and to about 0.03 electron. A positive imbalance makes Vzz more positive, but uneven p orbitals, which aren't counted, often outweigh it.", "The remaining notes are on the crystal's structure and ground state.", "At its size, the gap in r²SCAN+rVV10 is typically 20 to 40% too narrow, by our tests, and can be under half the real one."]}, "run_times": {"this_property": ["r²SCAN+rVV10 single point with electric field gradients (9 atoms, 192 k-points, 800 eV cutoff): 75 s on 4 vCPUs (Intel Xeon).", "r²SCAN+rVV10 single point (9 atoms, 192 k-points): 51 s on 4 vCPUs (Intel Xeon).", "Together these used 8.4 vCPU-minutes."]}}